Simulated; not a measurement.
{"formula": "WRh4Zn3", "space_group": "P4/mmm", "property": "relaxed structure and formation energy", "method": {"name": "r²SCAN", "program": "dft", "known_error": "On alloys and other crystals with few anions or none in our tests, it missed measured formation enthalpies by 0.05 eV per atom and volumes by 1.5% on average. Its competing phases and elements may have used one too. Put on one zero, their energies agreed within 0.13 meV per atom in nine of ten, but about one magnetic run in fifty ended in another state."}, "notes": ["A learned potential took the relaxation's first steps, and DFT finished it. No distortion of lower symmetry was looked for, except any that an order of spins or orbitals brings, so the crystal may be unstable against one.", "The values with spin–orbit coupling rest on a further run, with no atom moved. All the others leave it out.", "The hull is built from a list of measured and predicted phases of these elements, in the same method. Most of those were relaxed by a learned potential and then loosely by DFT, which in a few left the potential's cell as it was.", "In our tests the cohesive energies of 22 transition metals missed by 0.4 eV per atom on average, and a compound carries its elements' errors in proportion.", "The states at the Fermi level are averaged over about 0.1 eV.", "A label such as Zn1 counts that element's sites, in the structure's order.", "The formation energy is relative to bcc W, fcc Rh and hcp Zn.", "Our list of phases has no other structure of this formula, so none was compared."], "values": {"formation_energy_eV_per_atom": -0.413, "energy_above_hull_meV_per_atom": 14, "cohesive_energy_eV_per_atom": 4.68, "band_gap_eV": 0.0, "states_at_fermi_level_per_eV_per_atom": 0.28, "unenhanced_sommerfeld_coefficient_mJ_per_K2_per_mol_of_atoms": 0.66, "density_g_per_cm3": 11.98, "volume_Å3_per_atom": 13.71, "magnetic_order": "none", "formation_energy_with_spin_orbit_eV_per_atom": -0.41, "band_gap_with_spin_orbit_eV": 0.0, "states_at_fermi_level_with_spin_orbit_per_eV_per_atom": 0.29, "dimensions_of_bonding": 3, "is_polar": false, "nearest_neighbours_Å": {"Rh–Zn": 2.61, "W–Rh": 2.61}, "neighbours": {"W": "8 Rh at 2.61 Å and 6 Zn (4 at 2.98 and 2 at 3.08 Å)", "Rh": "2 W at 2.61 Å, 6 Zn at 2.61 Å and 6 Rh (4 at 2.98, 1 at 3.07 and 1 at 3.09 Å)", "Zn1": "8 Rh at 2.61 Å, 4 Zn at 2.98 Å and 2 W at 3.08 Å", "Zn2": "8 Rh at 2.61 Å and 4 W at 2.98 Å", "Zn3": "8 Rh at 2.61 Å and 4 Zn at 2.98 Å"}, "lowest_mixture_of_other_formulas": [{"formula": "WRh6Zn5", "space_group": "Cmmm", "share_of_atoms": 0.9, "formation_energy_eV_per_atom": -0.452, "structure_is_by_analogy": true}, {"formula": "WRh2", "space_group": "Pnma", "share_of_atoms": 0.075, "formation_energy_eV_per_atom": -0.264, "structure_is_from": "Alexandria"}, {"formula": "W", "share_of_atoms": 0.025}], "energy_above_that_mixture_meV_per_atom": 14}, "structure": {"cell": {"a": 4.22, "c": 6.16}, "sites": [["W", "1a", 0, 0, 0], ["Rh", "4i", 0, 0.5, 0.2494], ["Zn", "1b", 0, 0, 0.5], ["Zn", "1c", 0.5, 0.5, 0], ["Zn", "1d", 0.5, 0.5, 0.5]], "relaxed_in": "r²SCAN", "before_relaxation": {"source": "a calculated one from the Alexandria database", "space_group": "P4/mmm", "cell": {"a": 4.238, "c": 6.309}, "sites": [["W", "1a", 0, 0, 0], ["Rh", "4i", 0, 0.5, 0.2491], ["Zn", "1b", 0, 0, 0.5], ["Zn", "1c", 0.5, 0.5, 0], ["Zn", "1d", 0.5, 0.5, 0.5]]}}, "notes_on_the_results": {"notes": ["The relaxed crystal is itself among the listed phases, one from Alexandria.", "No lower state came from starting with parallel or opposed spins.", "Its electrons could fill whole bands, but these overlap the next by at least 0.81 eV."]}, "run_times": {"relaxation_and_ground_state": ["The learned potential PET-MAD, first guess at the structure, which DFT may not use (8 atoms): 14 s on 4 vCPUs (Intel Xeon).", "r²SCAN single point, 13 runs: from 5 s (8 atoms, 288 k-points, light settings) to 26 s (16 atoms, 144 k-points, spin-polarised, light settings) on 4 vCPUs, summing to 3.1 min.", "r²SCAN relaxation (8 atoms, 360 k-points, 6 steps): 9 s on 4 vCPUs (AMD EPYC 9R45).", "r²SCAN single point with band energies (8 atoms, 392 k-points, bands at 193 k-points): 8 s on 4 vCPUs (AMD EPYC 9R45).", "r²SCAN single point with density of states (8 atoms, 245 k-points, 1,960-point k-mesh for the density of states): 28 s on 4 vCPUs (AMD EPYC 7R43).", "r²SCAN+SOC single point with density of states (8 atoms, 245 k-points, 1,960-point k-mesh for the density of states): 93 s on 4 vCPUs (Intel Xeon Platinum 8259CL).", "Together these used 22 vCPU-minutes."]}}